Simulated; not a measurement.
{"formula": "Ba2Zr2O5", "space_group": "Imma", "property": "relaxed structure and formation energy", "method": {"name": "r²SCAN", "program": "dft", "known_error": "On oxides and halides in our tests, it missed measured formation enthalpies by 0.07 eV per atom and volumes by 1% on average. Its competing phases and elements may have used any of our builds. Put on one zero, their energies agreed within 0.13 meV per atom in nine of ten, but about one magnetic run in fifty ended in another state."}, "notes": ["A learned potential took the relaxation's first steps, and DFT finished it. No distortion of lower symmetry was looked for, except any that an order of spins or orbitals brings, so the crystal may be unstable against one.", "The hull is built from a list of measured and predicted phases of these elements, in the same method. Most of those were relaxed by a learned potential and then loosely by DFT, which in a few left the potential's cell as it was.", "In our tests the cohesive energies of 22 transition metals missed by 0.4 eV per atom on average, and a compound carries its elements' errors in proportion.", "A label such as Zr1 counts that element's sites, in the structure's order.", "The formation energy is relative to bcc Ba, ω-Zr (lower in r²SCAN than its usual form) and O₂ molecules.", "Our list of phases has no other structure of this formula, so none was compared."], "caution": "Some of these results are doubtful; see the notes after them.", "structure": {"cell": {"a": 5.988, "b": 16.837, "c": 5.939}, "sites": [["Ba", "8h", 0, 0.1221, 0.5003], ["Zr", "4a", 0, 0, 0], ["Zr", "4e", 0, 0.25, 0.0104], ["O", "4c", 0.25, 0.25, 0.25], ["O", "8g", 0.25, 0, 0.25], ["O", "8h", 0, 0.126, 0.9953]], "relaxed_in": "r²SCAN", "before_relaxation": {"source": "a calculated one from the Open Quantum Materials Database", "space_group": "Imma", "cell": {"a": 5.993, "b": 16.918, "c": 5.957}, "sites": [["Ba", "8h", 0, 0.1224, 0.5006], ["Zr", "4a", 0, 0, 0], ["Zr", "4e", 0, 0.25, 0.0074], ["O", "4c", 0.25, 0.25, 0.25], ["O", "8g", 0.25, 0.0013, 0.25], ["O", "8h", 0, 0.1263, 0.9885]]}}, "values": {"formation_energy_eV_per_atom": -3.228, "energy_above_hull_meV_per_atom": 102, "cohesive_energy_eV_per_atom": 6.52, "band_gap_eV": 0.0, "states_at_fermi_level_per_eV_per_atom": 0.05, "unenhanced_sommerfeld_coefficient_mJ_per_K2_per_mol_of_atoms": 0.11, "density_g_per_cm3": 5.96, "volume_Å3_per_atom": 16.63, "magnetic_order": "none", "dimensions_of_bonding": 3, "is_polar": false, "nearest_neighbours_Å": {"Zr–O": 2.07, "Ba–O": 2.94}, "neighbours": {"Ba": "10 O at 2.94 to 3.01 Å", "Zr1": "6 O (4 at 2.11 and 2 at 2.12 Å) [ZrO₆ octahedron]", "Zr2": "4 O (2 at 2.07 and 2 at 2.09 Å) [ZrO₄, with angles of 92, 93 and 175°]", "O1": "2 Zr at 2.07 Å (180° apart) and 4 Ba at 3.01 Å", "O2": "2 Zr at 2.11 Å (180° apart) and 4 Ba (2 at 2.94 and 2 at 2.95 Å)", "O3": "2 Zr at 2.09 and 2.12 Å (177° apart) and 4 Ba (1 at 2.94, 2 at 2.99 and 1 at 3.00 Å)"}, "shortest_distances_of_other_pairs_Å": {"Ba–Zr": 3.61}, "lowest_mixture_of_other_formulas": [{"formula": "BaZrO3", "space_group": "Pm-3m", "share_of_atoms": 0.903, "formation_energy_eV_per_atom": -3.596, "structure_is_from": "the Materials Project"}, {"formula": "Zr3O", "space_group": "R-3c", "share_of_atoms": 0.056, "formation_energy_eV_per_atom": -1.52, "structure_is_from": "the Materials Project"}, {"formula": "Ba", "share_of_atoms": 0.042}], "energy_above_that_mixture_meV_per_atom": 102}, "notes_on_the_results": {"notes": ["The states at the Fermi level are averaged over about 0.1 eV. Its bands overlap so little that this average may be what gives it most of them, so they and the Sommerfeld coefficient are only rough.", "Through its 10 O, Ba shares faces with 5 Ba and 5 Zr, edges with 1 Ba and 2 Zr, and corners with 10 Ba and 1 Zr. Through its 6 O, Zr1 shares faces with 8 Ba, and corners with 6 Zr (Zr–O–Zr 177 to 180°). Through its 4 O, Zr2 shares faces with 2 Ba, edges with 4 Ba, and corners with 2 Ba and 4 Zr (Zr–O–Zr 177 to 180°).", "No lower state came from starting with parallel or opposed spins.", "Any gap is under 0.05 eV, as the valence and conduction bands touch or nearly do.", "Its bands, in r²SCAN, touch or overlap only slightly, and that functional can close a real gap."]}, "run_times": {"relaxation_and_ground_state": ["The learned potential PET-MAD, first guess at the structure, which DFT may not use (18 atoms): 15 s on 4 vCPUs (AMD EPYC).", "r²SCAN single point, 8 runs (18 atoms): from 8 s (64 k-points, light settings) to 30 s (64 k-points, spin-polarised, light settings) on 4 vCPUs (AMD EPYC), summing to 2.5 min.", "r²SCAN single point, 10 runs: from 8 s (18 atoms, 192 k-points) to 31 s (36 atoms, 36 k-points, spin-polarised, light settings) on 16 vCPUs (AMD EPYC), summing to 2.9 min.", "r²SCAN relaxation (18 atoms, 64 k-points, 6 steps): 12 s on 16 vCPUs (AMD EPYC).", "r²SCAN single point with band energies, 4 runs (18 atoms, 147 k-points): from 11 s (bands at 43 k-points) to 40 s (bands at 438 k-points) on 16 vCPUs (AMD EPYC), summing to 82 s.", "Together these used 83 vCPU-minutes."]}}